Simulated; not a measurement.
{"material": "amorphous SiO₂/largely crystalline HfO₂ with an oxide layer of Tc, at 10.9×10¹⁴ cations/cm²", "family": "thinner and thicker dipole layers between amorphous silica and largely crystalline hafnia", "design": {"dopant": "Tc", "codopant": null, "share": 50, "cations": 12}, "added_cations_1e14_per_cm2": {"Tc": 10.88}, "method": "Learned potentials made this structure. NEP89 quenched the two films, and PET-MAD relaxed them, and then, with every mass set to 25 u, melted the middle of the stack at 5000 K, held it at 3200 K for 4.5 ps, cooled it to 1400 K in 9 ps and then to 100 K, and relaxed it. r²SCAN at 500 eV (PAW, Γ point, dipole correction) then relaxed it for up to 12 steps, towards 0.12 eV/Å. Atoms tagged 0 stayed where the potentials put them, and those tagged 2 moved as one body. The undoped stacks' and crystalline oxides' values were calculated beforehand in the DFT code, with the same PAW files. A threshold shift is the vacuum step of a blank, which is the same stack with a layer of HfO₂, less this stack's. In trials with Tc alone, at eight cations a cell, no chain of bonds joined the silica to the hafnia in 8 of 11 cells. The shift of such a cell is that of two separate faces with the oxide between them, and not of a bonded gate stack. The blank's layer has as many cations as this one. What HSE06 adds to the blank is taken from a blank with eight. No cell was tested for whether bonds still join the silica to the hafnia.", "check_against_measurements": "At this dose the method failed its check. With La, Al and Y, mean shifts from the blank were 0.37 V off, where predicting no shift gives 0.29, though the three came out in the measured order. From the stack with no layer, which wasn't the check's zero, they were 0.20 V off. The measured values were interpolated or scaled from other doses, and the other elements and quantities are unchecked at this one. No measured shift was compared for Tc.", "limits": "There is no silicon channel, gate metal or fixed charge, and the layer was put at the interface by hand. The potentials have no explicit long-range electrostatics. PET-MAD's energies favour large dipoles more than r²SCAN's do, so it probably exaggerates differences between layers. The slab's free faces can set its gap. The melt's height is fixed by an assumed volume for each oxide, which the added thickness mostly repeats.", "note": "This is one small glass. Its step scatters from glass to glass by 0.6 to 1.2 V, depending on the layer, so only the mean of many is a prediction. A state's shares are as the DFT code divides it among the atoms, and another division would give other shares.", "zero_of_the_shifts": "The blank only adds HfO₂ to HfO₂, which should shift nothing, yet its vacuum step lies 0.41 ± 0.05 V from that of the stack with no layer, for an unknown cause. So the zero of these shifts is unsure by about that much, and those from the blank were mostly more negative than the measured ones.", "left_out_of_the_mean_because": "the gap was under 0.2 eV", "r2SCAN": {"vacuum_step_hafnia_less_silica_eV": -1.047, "slab_gap_eV": 0.114, "highest_filled_state_shares": {"O": 0.96, "Si": 0.04, "Hf": 0.0, "Tc": 0.0}, "lowest_empty_state_shares": {"O": 0.4, "Si": 0.0, "Hf": 0.03, "Tc": 0.57}, "threshold_shift_V": 0.486, "largest_force_left_eV_per_angstrom": 0.22, "dopants": {"Tc": {"effective_coordination_number": 3.9, "oxygen_bond_angstrom": 1.726, "share_of_its_oxygens_on_Si": 0.04, "share_of_its_oxygens_on_Hf": 0.33}}, "Si_O_Si_bridges": 46, "oxygens_on_one_Si": 4, "O_O_bonds": 1}, "structure_from_the_learned_potentials": {"cell_angstrom": [10.5, 10.5, 36.0], "elements": "O O Si Si Si O O O Si O O Si O O Si O Si O Si Si O O O O O Si O Si O O O O Si O Si Si O O Si O O O O Si O O O O O O Si O O Si O O O O O O Si O Si O Si Si O O O Si Si O O O O O O O Hf O O Hf O Hf O Hf Hf O Hf O Hf Hf O O Hf O O O Hf O O O O O O Hf O O Hf O O Hf O O Hf O Hf O Hf O Hf Hf Hf O Hf O Hf O O O Hf O O O O O O O O O Hf O O Hf O O O Tc O Tc O O O O Tc O O Tc O O O O Tc O O O O O O Tc O O Tc Tc O O O Tc O O O O O O O O Tc O O O O O Tc Tc O O O O", "tags": "111000111001100110111010000111100000001000100111101011110011111010111000221111211121221112211211222122211221112111112111122122111212121122111112111111111111111111111111111111111111111111111111111111", "positions_angstrom": [[4.689, 7.777, 12.583], [9.74, 0.818, 10.706], [0.735, 6.432, 11.278], [5.177, 0.056, 7.157], [10.236, 8.836, 7.542], [8.065, 0.122, 8.856], [3.188, 3.315, 12.628], [1.95, 10.335, 10.76], [7.05, 1.813, 12.059], [1.141, 4.42, 7.936], [4.697, 5.555, 5.976], [1.688, 3.366, 11.912], [4.633, 8.932, 14.944], [2.021, 5.082, 5.571], [1.091, 3.98, 6.37], [1.291, 7.886, 11.832], [3.716, 8.346, 13.73], [6.965, 6.523, 7.119], [9.094, 10.038, 9.957], [4.779, 4.879, 9.733], [1.137, 6.375, 9.706], [5.476, 10.496, 8.72], [8.019, 6.839, 9.496], [4.266, 1.364, 6.757], [8.49, 2.088, 7.127], [3.159, 6.142, 6.102], [2.283, 10.496, 5.786], [5.57, 0.974, 9.984], [1.264, 4.972, 11.872], [1.782, 2.549, 10.489], [5.097, 6.303, 10.447], [9.384, 10.019, 6.746], [2.674, 8.983, 6.3], [4.204, 9.258, 6.877], [2.622, 1.268, 6.77], [8.585, 3.684, 6.783], [8.774, 4.814, 7.963], [2.877, 6.382, 7.689], [2.449, 1.165, 9.941], [6.706, 0.15, 6.55], [2.934, 7.616, 5.418], [1.292, 8.655, 7.131], [8.463, 1.502, 12.828], [8.154, 0.487, 7.278], [1.854, 2.555, 6.191], [8.47, 8.947, 10.999], [3.186, 4.696, 9.583], [6.274, 0.517, 11.394], [5.091, 3.751, 10.821], [9.471, 7.399, 7.35], [4.779, 3.689, 12.398], [7.084, 4.106, 6.192], [7.102, 6.89, 12.0], [10.004, 1.187, 12.276], [6.581, 2.235, 9.548], [6.818, 6.479, 22.41], [10.009, 3.853, 5.937], [5.543, 4.683, 8.34], [2.771, 9.51, 13.154], [9.64, 6.532, 11.515], [8.313, 7.316, 11.009], [5.129, 5.208, 12.901], [1.529, 9.497, 12.101], [2.164, 1.002, 8.329], [5.525, 6.525, 12.005], [2.068, 5.464, 8.752], [7.467, 2.638, 10.654], [4.023, 1.326, 10.269], [5.918, 2.627, 12.944], [8.352, 6.4, 7.982], [6.032, 5.204, 6.866], [10.206, 9.215, 9.123], [9.433, 3.302, 28.938], [1.927, 10.163, 28.319], [2.206, 1.678, 26.743], [0.806, 9.442, 21.11], [7.727, 8.89, 26.888], [5.183, 3.854, 25.682], [3.37, 8.563, 28.767], [10.176, 1.709, 26.934], [7.73, 4.387, 26.904], [8.928, 8.41, 25.375], [10.012, 8.646, 30.582], [5.986, 3.628, 27.789], [1.958, 1.568, 30.244], [3.139, 1.526, 28.581], [3.649, 8.794, 24.852], [5.101, 5.704, 27.717], [4.135, 10.345, 22.043], [4.187, 3.345, 28.733], [8.744, 1.383, 28.733], [0.798, 0.002, 26.643], [0.131, 8.522, 26.551], [6.868, 4.719, 29.478], [6.111, 10.426, 27.629], [4.568, 1.699, 21.071], [9.824, 6.996, 28.696], [7.27, 7.709, 30.509], [5.995, 6.583, 29.557], [6.301, 10.455, 21.854], [9.938, 10.138, 28.442], [1.563, 3.518, 28.444], [2.039, 8.614, 30.397], [6.86, 2.166, 28.748], [7.534, 6.802, 25.304], [0.684, 6.889, 30.157], [1.781, 6.778, 28.459], [9.78, 10.337, 24.963], [6.035, 7.345, 26.558], [2.564, 5.116, 26.65], [1.95, 4.993, 30.467], [0.981, 10.207, 23.167], [0.827, 1.676, 23.974], [9.665, 2.842, 22.276], [8.781, 1.566, 25.201], [9.726, 3.36, 25.132], [8.778, 5.206, 28.698], [10.034, 6.619, 25.1], [0.923, 3.364, 26.431], [7.743, 0.993, 26.737], [1.142, 6.785, 26.519], [3.081, 5.139, 28.758], [0.57, 3.351, 30.138], [0.433, 3.913, 18.367], [8.44, 8.506, 29.104], [9.954, 1.386, 30.426], [3.752, 4.988, 24.896], [10.336, 5.095, 26.99], [5.046, 1.53, 26.837], [7.437, 10.299, 29.102], [5.218, 1.885, 24.869], [9.974, 5.177, 30.479], [1.901, 9.925, 25.033], [5.454, 8.354, 28.32], [7.478, 6.798, 28.11], [4.592, 6.846, 25.154], [4.0, 6.729, 29.819], [4.366, 10.487, 29.005], [2.802, 7.126, 14.327], [4.92, 8.339, 22.682], [8.661, 5.062, 25.279], [5.308, 9.248, 25.977], [2.904, 8.175, 26.767], [0.746, 10.236, 30.032], [10.314, 8.361, 23.346], [7.203, 2.405, 21.386], [8.473, 4.764, 20.767], [5.197, 6.688, 22.042], [7.535, 8.726, 15.002], [8.209, 3.636, 21.983], [10.171, 7.289, 19.491], [6.078, 6.476, 15.384], [4.984, 6.861, 20.394], [9.207, 0.273, 22.324], [2.499, 6.229, 15.922], [2.083, 1.483, 19.221], [8.159, 8.56, 21.071], [2.098, 2.707, 23.127], [6.693, 0.119, 19.268], [3.881, 2.95, 23.632], [9.315, 3.635, 16.17], [7.72, 4.359, 23.586], [7.792, 0.415, 18.029], [4.009, 5.654, 22.902], [0.463, 2.487, 12.604], [6.177, 8.402, 17.36], [1.372, 6.978, 21.667], [8.867, 1.882, 18.439], [0.975, 6.6, 16.519], [5.021, 3.194, 20.211], [2.398, 1.022, 22.265], [8.823, 9.597, 17.89], [6.136, 8.124, 15.701], [1.071, 8.047, 19.985], [1.71, 3.684, 21.867], [2.684, 9.11, 22.899], [2.447, 7.267, 19.416], [0.64, 6.753, 23.253], [0.28, 10.322, 12.792], [2.009, 6.803, 24.515], [3.527, 0.142, 17.325], [3.639, 9.815, 20.036], [7.65, 9.03, 23.796], [7.046, 1.731, 24.245], [0.669, 1.697, 16.733], [1.886, 3.913, 24.643], [10.103, 2.818, 17.406], [7.001, 0.669, 16.568], [2.619, 4.57, 15.689], [6.069, 2.902, 18.919], [4.421, 0.222, 24.027], [3.617, 3.805, 19.534], [7.829, 9.732, 22.211], [2.645, 10.485, 18.736], [5.61, 4.438, 21.267], [1.251, 9.39, 18.495], [3.657, 6.753, 17.022], [10.209, 5.389, 22.976]]}, "structure_after_r2SCAN": {"cell_angstrom": [10.5, 10.5, 36.0], "elements": "O O Si Si Si O O O Si O O Si O O Si O Si O Si Si O O O O O Si O Si O O O O Si O Si Si O O Si O O O O Si O O O O O O Si O O Si O O O O O O Si O Si O Si Si O O O Si Si O O O O O O O Hf O O Hf O Hf O Hf Hf O Hf O Hf Hf O O Hf O O O Hf O O O O O O Hf O O Hf O O Hf O O Hf O Hf O Hf O Hf Hf Hf O Hf O Hf O O O Hf O O O O O O O O O Hf O O Hf O O O Tc O Tc O O O O Tc O O Tc O O O O Tc O O O O O O Tc O O Tc Tc O O O Tc O O O O O O O O Tc O O O O O Tc Tc O O O O", "tags": "111000111001100110111010000111100000001000100111101011110011111010111000221111211121221112211211222122211221112111112111122122111212121122111112111111111111111111111111111111111111111111111111111111", "positions_angstrom": [[4.735, 7.824, 12.587], [9.751, 0.827, 10.692], [0.751, 6.45, 11.275], [5.177, 0.056, 7.157], [10.236, 8.836, 7.542], [8.065, 0.122, 8.856], [3.197, 3.344, 12.621], [1.945, 10.344, 10.734], [7.053, 1.824, 12.059], [1.141, 4.42, 7.936], [4.697, 5.555, 5.976], [1.7, 3.383, 11.899], [4.784, 9.252, 14.812], [2.021, 5.082, 5.571], [1.091, 3.98, 6.37], [1.329, 7.897, 11.83], [3.825, 8.506, 13.718], [6.965, 6.523, 7.119], [9.098, 10.045, 9.952], [4.783, 4.896, 9.735], [1.143, 6.383, 9.701], [5.476, 10.496, 8.72], [8.028, 6.842, 9.494], [4.266, 1.364, 6.757], [8.49, 2.088, 7.127], [3.159, 6.142, 6.102], [2.283, 10.496, 5.786], [5.569, 0.972, 9.987], [1.267, 4.985, 11.864], [1.796, 2.565, 10.478], [5.087, 6.322, 10.455], [9.384, 10.019, 6.746], [2.674, 8.983, 6.3], [4.204, 9.258, 6.877], [2.622, 1.268, 6.77], [8.585, 3.684, 6.783], [8.774, 4.814, 7.963], [2.877, 6.382, 7.689], [2.454, 1.177, 9.936], [6.706, 0.15, 6.55], [2.934, 7.616, 5.418], [1.292, 8.655, 7.131], [8.478, 1.525, 12.808], [8.154, 0.487, 7.278], [1.854, 2.555, 6.191], [8.468, 8.961, 10.995], [3.188, 4.705, 9.587], [6.272, 0.529, 11.399], [5.108, 3.774, 10.825], [9.471, 7.399, 7.35], [4.791, 3.716, 12.401], [7.084, 4.106, 6.192], [7.119, 6.896, 11.991], [10.015, 1.196, 12.26], [6.58, 2.225, 9.543], [6.831, 6.754, 22.58], [10.009, 3.853, 5.937], [5.543, 4.683, 8.34], [2.807, 9.582, 13.107], [9.66, 6.568, 11.511], [8.324, 7.33, 11.002], [5.138, 5.239, 12.908], [1.544, 9.512, 12.081], [2.164, 1.002, 8.329], [5.539, 6.55, 12.006], [2.068, 5.464, 8.752], [7.457, 2.638, 10.648], [4.027, 1.339, 10.266], [5.926, 2.646, 12.942], [8.352, 6.4, 7.982], [6.032, 5.204, 6.866], [10.206, 9.215, 9.123], [9.466, 3.517, 29.138], [1.96, 10.378, 28.52], [2.236, 1.904, 26.935], [0.831, 9.716, 21.267], [7.758, 9.115, 27.065], [5.201, 4.08, 25.897], [3.403, 8.778, 28.968], [10.212, 1.921, 27.128], [7.755, 4.595, 27.109], [8.955, 8.627, 25.553], [10.045, 8.862, 30.783], [6.024, 3.839, 28.011], [1.991, 1.783, 30.445], [3.172, 1.742, 28.782], [3.69, 9.014, 25.022], [5.13, 5.923, 27.93], [4.164, 10.6, 22.218], [4.22, 3.56, 28.934], [8.778, 1.599, 28.934], [0.827, 0.208, 26.842], [0.146, 8.722, 26.735], [6.902, 4.934, 29.679], [6.145, 10.636, 27.832], [4.639, 2.011, 21.373], [9.857, 7.212, 28.897], [7.304, 7.925, 30.71], [6.028, 6.798, 29.758], [6.326, 10.587, 21.932], [9.971, 10.353, 28.643], [1.596, 3.734, 28.645], [2.072, 8.83, 30.598], [6.897, 2.383, 28.963], [7.577, 7.024, 25.512], [0.717, 7.104, 30.358], [1.814, 6.993, 28.66], [9.79, 10.55, 25.167], [6.062, 7.564, 26.764], [2.594, 5.327, 26.857], [1.983, 5.209, 30.668], [0.998, 10.453, 23.364], [0.783, 1.919, 24.14], [9.76, 3.121, 22.303], [8.795, 1.785, 25.401], [9.744, 3.578, 25.346], [8.811, 5.421, 28.899], [10.084, 6.801, 25.241], [0.938, 3.578, 26.642], [7.781, 1.211, 26.947], [1.186, 7.006, 26.719], [3.114, 5.354, 28.959], [0.603, 3.566, 30.339], [0.754, 4.651, 18.663], [8.473, 8.721, 29.305], [9.987, 1.601, 30.626], [3.774, 5.219, 25.126], [10.355, 5.323, 27.187], [5.076, 1.739, 27.044], [7.47, 10.515, 29.302], [5.224, 2.113, 25.086], [10.007, 5.392, 30.679], [1.919, 10.145, 25.218], [5.488, 8.569, 28.521], [7.508, 7.022, 28.311], [4.629, 7.049, 25.375], [4.033, 6.945, 30.02], [4.399, 10.702, 29.206], [2.976, 7.337, 14.493], [4.918, 8.556, 22.992], [8.674, 5.272, 25.486], [5.33, 9.467, 26.17], [2.932, 8.398, 26.967], [0.779, 10.451, 30.232], [10.386, 8.602, 23.552], [7.23, 2.698, 21.61], [8.471, 5.055, 20.883], [5.195, 6.932, 22.269], [7.646, 9.666, 14.787], [8.293, 3.921, 22.11], [10.287, 7.576, 19.6], [6.686, 7.156, 15.265], [4.913, 7.171, 20.643], [9.199, 0.538, 22.54], [2.785, 6.571, 16.164], [1.922, 1.873, 19.42], [8.314, 8.758, 21.273], [2.085, 2.963, 23.334], [7.411, 0.583, 19.415], [3.864, 3.171, 23.879], [9.724, 4.767, 16.396], [7.844, 4.632, 23.734], [8.087, 1.21, 18.0], [4.038, 5.871, 23.123], [0.48, 2.49, 12.585], [6.467, 9.111, 17.194], [1.494, 7.205, 21.82], [9.06, 2.759, 18.39], [1.36, 7.109, 16.866], [5.068, 3.474, 20.446], [2.425, 1.293, 22.496], [9.193, 10.604, 17.39], [6.432, 8.791, 15.545], [1.139, 8.218, 20.324], [1.81, 3.937, 22.037], [2.703, 9.374, 23.061], [2.519, 7.785, 19.47], [0.66, 6.964, 23.49], [0.288, 10.325, 12.772], [2.078, 7.038, 24.738], [3.426, 0.594, 17.527], [3.603, 10.241, 20.236], [7.683, 9.25, 23.944], [7.056, 1.98, 24.47], [0.92, 2.658, 16.753], [1.854, 4.18, 24.825], [10.406, 3.743, 17.537], [6.927, 1.505, 16.822], [2.731, 4.898, 16.014], [6.11, 3.156, 19.158], [4.457, 0.458, 24.213], [3.655, 4.05, 19.761], [7.875, 9.942, 22.356], [2.556, 10.893, 18.942], [5.653, 4.758, 21.457], [1.242, 9.787, 18.69], [4.098, 7.034, 17.107], [10.332, 5.6, 23.02]]}, "run_times": ["melt and quench of 2 cells with the learned potential PET-MAD, 64 runs (198 atoms): 2,517 to 8,341 s each on 4 vCPUs (AMD EPYC, Intel Xeon).", "r²SCAN relaxation, 91 runs (198 atoms): 390 to 1,770 s each on 16 vCPUs (AMD EPYC, Intel Xeon).", "HSE06 single point (198 atoms): 1,706 s on 16 vCPUs (AMD EPYC).", "r²SCAN relaxation, 2 runs (198 atoms): 1,779 to 1,845 s each on 16 vCPUs (AMD EPYC, Intel Xeon)."]}